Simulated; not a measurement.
{"formula": "Ba2ScPt4Sn3", "space_group": "P-4m2", "property": "optical response and colour of a metal", "method": {"name": "r²SCAN", "program": "dft", "known_error": "In our tests on 21 metals, its reflectance near 633 nm missed the measured one by 4 percentage points in the median, but by 19 to 28 in copper, TiN and AuAl₂, and in an earlier test by 38 in VN."}, "notes": ["The spectrum is that of independent particles, without local fields or spin–orbit coupling. The free electrons' damping isn't calculated, but taken as 0.1 eV. The transitions between bands are smeared by 0.1 eV, and their lifetimes, which would smooth peaks and dips, are left out.", "A reflectance is a flat surface's at normal incidence, and the colour is that of its mirror reflection in daylight. They and ε are means over polarisations. The film is free-standing and has that mean ε, and the sunlight is AM1.5G. The sphere is far smaller than the wavelength, and a value for a range is a mean over photon energy. The dip is the lowest clear local minimum from 390 to 750 nm, and its place is only rough.", "The lowest plasmon is taken as the first energy at which ε₁ rises through zero with an ε₂ under 2, or under 5 if that zero is sharp. The strongest peak of energy loss can lie far higher. Over 8 eV ε₁ often grazes zero, so the plasmon can be many eV wide, and another zero could have counted. Its energy hasn't been tested against measurement."], "values": {"unscreened_plasma_energy_of_free_electrons_eV": 3.34, "least_unscreened_plasma_energy_over_polarisations_eV": 2.14, "polarisation_of_plasmon_and_onset": "across c", "lowest_plasmon_eV": 11.91, "interband_onset_eV": null, "reflectance_percent": {"450 nm": 46, "550 nm": 43, "633 nm": 51, "650 nm": 54}, "permittivity_at_633_nm": {"ε1": -2.7, "ε2": 10}, "dip_in_reflectance": {"wavelength_nm": 560, "reflectance_percent": 42}, "interband_ε2": {"0.5 eV": 59, "0.75 eV": 44, "1 eV": 28, "1.25 eV": 22, "1.5 eV": 20, "2 eV": 9.6, "3 eV": 8.8, "5 eV": 6.2}, "plasmonic_quality_−ε1/ε2_at_633_nm": 0.27, "colour_CIELAB": {"L*": 72, "a*": 4, "b*": -1, "C*": 4}, "sunlight_absorbed_by_an_opaque_piece_percent": 45, "daylight_through_a_10_nm_film_percent": 39, "width_of_hyperbolic_range_eV": 0.0, "absorption_of_a_small_sphere_in_water_um2_per_um3": {"400 to 700 nm": 22, "700 to 1350 nm": 7.6}, "mean_interband_ε2_from_800_to_2500_nm": 33}, "structure": {"cell": {"a": 4.682, "c": 11.022}, "sites": [["Ba", "2g", 0, 0.5, 0.2591], ["Sc", "1a", 0, 0, 0], ["Pt", "1c", 0.5, 0.5, 0.5], ["Pt", "1d", 0, 0, 0.5], ["Pt", "2g", 0, 0.5, 0.8687], ["Sn", "1b", 0.5, 0.5, 0], ["Sn", "2g", 0, 0.5, 0.6214]], "relaxed_in": "r²SCAN", "starting_structure": "a calculated one from the Alexandria database"}, "ground_state": {"method": "r²SCAN", "program": "dft", "energy_above_hull_meV_per_atom": 79, "magnetic_order": "none"}, "notes_on_the_results": {"notes": ["The free electrons' plasma energy is 3.34 eV (3.8 across c and 2.1 along c). The plasmon is given for light polarised across c, where the crystal conducts best. That polarisation's ε₁ first rises through zero at 1.64 eV, but with an ε₂ of 11 that is too damped to count as a plasmon. The lowest zero that is sharp, or has little loss, is the plasmon at 11.91 eV.", "Up to 8 eV, the mean ε₂ of the transitions between bands has a local peak of 12 at 2.6 eV. For light polarised across c, the ε₂ of the transitions between bands is already over 1 at 0.3 eV, the lowest energy that is looked at, so no onset is given. A clear window, in which it stays under 1 just above the plasmon, is looked for only where the plasmon lies under 5 eV.", "At 633 nm, by axis, ε is 0.55 + 11i across c and −9.3 + 8.4i along c. Depending on the polarisation, it reflects 43% across c and 68% along c, a contrast of 26 points by the unrounded values.", "The absorption of a small sphere of it in water has no strong, clear peak between 0.5 and 5 eV, but rises to 60 μm² per μm³ by 5 eV. The sphere's plasmon needs ε₁ near −3.5 and a small ε₂.", "From 1.64 eV to 2.75 eV, ε₁ is negative for one polarisation and positive for another, and that is the widest of several such stretches. But to count as hyperbolic it has to be larger in size than ε₂ in both, and no such range is 0.05 eV wide. Within that stretch it comes nearest at 2.33 eV, where ε is 4.8 + 12i across c and −3.9 + 9.7i along c."]}, "run_times": {"this_property": ["r²SCAN single point with independent-particle optics (10 atoms, 256 k-points, 128-point k-mesh for the optics, 179 bands, k·p interpolation between the k-points): 2.6 min on 4 vCPUs (Intel Xeon)."]}}